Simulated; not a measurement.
{"reaction": "CoCp(chd) + H2 → CoH(chd) + CpH", "what": "Exchange of Cp in (1,3-cyclohexadiene)(cyclopentadienyl)cobalt with H2, in the gas", "ligands": {"Cp": "cyclopentadienyl", "chd": "1,3-cyclohexadiene"}, "about": "Each species is calculated as one uncharged molecule in vacuum, in its lowest form found, whatever its form in a real solid, liquid or vapour. Molecules are chosen to fill series, and some have never been made.", "series": ["Exchange of Cp in MCp(chd) with H2, in the gas", "Exchange of X in Co(chd)X with H2, in the gas"], "method": {"program": "The DFT code, in Gaussian basis sets, with all electrons and scalar relativity (X2C).", "structures": "Shapes, conformers and spins were searched with the learned potential OrbMol-v2. The lowest few of each spin were then relaxed in PBE0-D3(BJ), which also gave the harmonic vibrations. That used x2c-TZVPPall on C and H, and the energies' basis on other atoms.", "energies": "Single points on those structures, each with a search for lower electronic states, in x2c-TZVPPall (quadruple zeta from K on) with added diffuse functions, and with no counterpoise correction. Open shells are unrestricted, and so is a singlet where that lowers it. Each species has the spin that is lowest in ωB97M-V, which is the main method. ωB97M(2) is a double hybrid. Its second-order term can fail badly for a partly filled d shell, above all in the first row.", "CCSD(T)": "On restricted Hartree–Fock orbitals, in x2c-TZVPPall, plus MP2's change on going to x2c-QZVPPall with added diffuse functions. Hf to Hg instead have cc-pwCVTZ-PP and cc-pwCVQZ-PP, with core potentials. The valence is correlated, with any shells just under it, and the rest is frozen. It isn't extrapolated to a complete basis.", "thermal_terms": "An ideal gas at 1 bar, of rigid rotors with PBE0-D3(BJ)'s unscaled harmonic vibrations. The entropy of modes under about 100 cm⁻¹ is damped by Grimme's formula. Only one conformer counts, so entropies and free energies of floppy molecules are rough. All the methods share these terms, and the spin–orbit shift.", "charges_and_bond_orders": "Intrinsic charges and spin populations come from the DFT code's own form of intrinsic atomic orbitals, and bond orders are Wiberg–Mayer indices in similar orbitals.", "spin_orbit_coupling": "Only degenerate radicals' first-order lowering is counted, from their PBE0 orbitals, or for a free atom from the DFT code's built-in PBE atom."}, "check_against_measurements": "This reaction counts as unchecked, as the check had too few cases like it. On 30 measured exchange enthalpies (nearly all the mean, per ligand, of replacing all of a centre's halides, methyls or hydrides with HF or water), ωB97M-V is off by a mean of 5 kJ/mol (11%), and passes the marks that were set beforehand.", "check_of_the_search": "Of 139 random reactions that were searched again, with 2.5 times the effort and other random starts, 0 of 263 species and 2 of 32 saddles came out over 4 kJ/mol lower. The largest fall in a barrier was 41 kJ/mol (13%). The reaction enthalpies moved by a mean of 0.1 kJ/mol (0.04%). That leaves out 1 whose repeat hadn't ended.", "doubts": ["Some of these results are doubtful; see the notes after them."], "products_less_reactants": {"enthalpy_at_298_K_kJ_per_mol": {"ωB97M-V": 183.2, "PBE0-D3(BJ)": 182.3, "r²SCAN-D4": 237.8, "ωB97M(2)": 395.6, "CCSD(T)": 271.7}, "agreement": "The 5 values agree on its sign. They span 213 kJ/mol, or 116% of ωB97M-V's.", "its_parts_kJ_per_mol": {"ωB97M-V electronic energy": 179.6, "spin–orbit shift": 0.0, "PBE0-D3(BJ) zero-point energy": 6.5, "heating to 298 K": -2.9}, "PBE0-D3(BJ)_entropy_at_298_K_J_per_mol_K": 84, "ωB97M-V_Gibbs_energy_at_1_bar_kJ_per_mol": {"298 K": 158, "500 K": 141, "700 K": 125}, "D3(BJ)_dispersion's_part_of_PBE0's_value_kJ_per_mol": 15.6}, "barrier": {"path": "One step, in the reactant's spin, in which one molecule of the co-reactant binds to the centre, and passes a hydrogen to the leaving ligand's donor atom. No other mechanism was searched, and one may be faster. Oxidative addition followed by reductive elimination, a common path on a centre with d electrons to spare, wasn't searched. No saddle in the product's spin was searched, nor the crossing to it, so the real rate may be higher or lower by powers of ten.", "search": "It's the lowest found in 24 tries with the learned potential OrbMol-v2, refined in PBE0-D3(BJ). It was followed downhill to both sides in PBE0-D3(BJ) too.", "check_against_measurements": "This kind of step is unchecked, as the check had no such case. A check on 9 measured activation energies (of β-hydride elimination from alkyls of B, Al and Ga, and of the decay of SiH4, Si2H6 and GeH4) missed its marks, as only 5 gave a saddle in PBE0. With ωB97M-V added for such saddles, 9 of the same cases give one, and ωB97M-V is off by a mean of 10 kJ/mol (6.3%), and most on Si2H6, whose saddle lies under its products. Its changes between like molecules are 83% off, and too few are clear for a verdict.", "notes": ["The saddle is a singlet, and leads to products of that spin or to their complex. Reaching the triplet product needs a change of spin, and a saddle in that spin may lie lower."], "from_the_separate_reactants_to_the_saddle_without_tunnelling": {"enthalpy_at_298_K_kJ_per_mol": {"ωB97M-V": 209.2, "PBE0-D3(BJ)": 192.1, "r²SCAN-D4": 184.1, "ωB97M(2)": 200.7, "CCSD(T)": 206.4}, "agreement": "The 5 values agree on its sign. They span 25 kJ/mol, or 12% of ωB97M-V's.", "its_parts_kJ_per_mol": {"ωB97M-V electronic energy": 207.7, "spin–orbit shift": 0.0, "PBE0-D3(BJ) zero-point energy": 7.9, "heating to 298 K": -6.3}, "PBE0-D3(BJ)_entropy_at_298_K_J_per_mol_K": -117, "ωB97M-V_Gibbs_energy_at_1_bar_kJ_per_mol": {"298 K": 244, "500 K": 269, "700 K": 295}, "D3(BJ)_dispersion's_part_of_PBE0's_value_kJ_per_mol": -5.1}, "saddle_in_PBE0-D3(BJ)": {"imaginary_wavenumber_cm⁻¹": 942, "breaking": [{"bond": "H–H", "length_Å": 1.29, "order": 0.22}, {"bond": "Co–C", "length_Å": 2.379, "order": 0.11}], "forming": [{"bond": "C–H", "length_Å": 1.387, "order": 0.51}, {"bond": "Co–H", "length_Å": 1.479, "order": 0.51}], "moving_hydrogen's_intrinsic_charge_e": 0.1, "centre's_intrinsic_charge_e": 0.7, "atoms_Å": "Co 0.000 0.000 0.000; C -0.873 -1.960 1.028; C -1.639 -1.119 0.110; C -1.244 -1.514 -1.176; C -0.561 -2.782 -1.066; C -0.414 -3.106 0.244; H -1.077 -1.997 2.090; H -2.472 -0.492 0.382; H -1.634 -1.109 -2.099; H -0.183 -3.347 -1.906; H 0.158 -3.929 0.647; C -0.989 2.288 -1.386; C 0.432 2.074 -1.914; C 1.235 1.226 -0.963; C 1.212 1.471 0.432; C -0.077 1.773 0.944; C -1.127 1.782 0.023; H -1.264 3.349 -1.426; H -1.716 1.769 -2.017; H 0.409 1.595 -2.895; H 0.941 3.034 -2.056; H 2.144 0.801 -1.373; H 2.059 1.308 1.085; H -0.256 1.789 2.013; H -2.134 1.792 0.428; H 1.073 -1.004 -0.171; H 0.362 -1.356 0.846"}}, "rates": {"method": "Transition-state theory for this one path, with no tunnelling or recrossing, for a free precursor molecule in 100 Pa of the co-reactant. It's capped where the step or its reverse would outrun the collisions of hard spheres 5 Å across. Oxidative addition followed by reductive elimination, a common path on a centre with d electrons to spare, wasn't searched. No saddle in the product's spin was searched, nor the crossing to it, so the real rate may be higher or lower by powers of ten. It's the forward rate alone, in the high-pressure limit, so a small molecule at a reactor's pressure can be far slower, and a surface far faster. The rates aren't checked against measurements, and an error of 10 kJ/mol changes one 8-fold at 300 °C. The methods share their entropies, whose error can be tenfold too, and isn't in the spread.", "200 °C": {"log10_of_the_rate_per_s": {"ωB97M-V": -19.3, "PBE0-D3(BJ)": -17.5, "r²SCAN-D4": -16.6, "ωB97M(2)": -32.5, "CCSD(T)": -19.0}, "spread_across_methods_in_powers_of_ten": 15.9, "in_ωB97M-V": {"set_by": "the saddle", "ΔH_kJ_per_mol": 207, "log10_of_the_prefactor_of_exp(−ΔH/RT)_per_s": 3.5}}, "300 °C": {"log10_of_the_rate_per_s": {"ωB97M-V": -15.3, "PBE0-D3(BJ)": -13.7, "r²SCAN-D4": -13.0, "ωB97M(2)": -25.0, "CCSD(T)": -15.0}, "spread_across_methods_in_powers_of_ten": 11.9, "in_ωB97M-V": {"set_by": "the saddle", "ΔH_kJ_per_mol": 206, "log10_of_the_prefactor_of_exp(−ΔH/RT)_per_s": 3.5}}, "400 °C": {"log10_of_the_rate_per_s": {"ωB97M-V": -12.5, "PBE0-D3(BJ)": -11.1, "r²SCAN-D4": -10.5, "ωB97M(2)": -19.7, "CCSD(T)": -12.3}, "spread_across_methods_in_powers_of_ten": 9.1, "in_ωB97M-V": {"set_by": "the saddle", "ΔH_kJ_per_mol": 205, "log10_of_the_prefactor_of_exp(−ΔH/RT)_per_s": 3.5}}}, "species": [{"species": "CoCp(chd)", "name": "(1,3-cyclohexadiene)(cyclopentadienyl)cobalt", "formula": "C11H13Co", "spin": "singlet", "spins_tried": ["singlet", "triplet"], "starts_relaxed": {"by the learned potential": 98, "by DFT, until clearly higher": 2}, "in_PBE0-D3(BJ)": {"bonds_to_the_centre": [{"ligand": "Cp", "count": 1, "binds": "by 5 of its 5 possible donor atoms", "distances_Å": {"Co–C": [2.034, 2.034, 2.054, 2.058, 2.098]}, "sum_of_those_bonds'_orders": 1.2, "ligand's_intrinsic_charge_e": -0.44}, {"ligand": "chd", "count": 1, "binds": "by 4 of its 4 possible donor atoms", "distances_Å": {"Co–C": [1.953, 1.953, 2.0, 2.0]}, "sum_of_those_bonds'_orders": 1.81, "ligand's_intrinsic_charge_e": -0.42}], "angles_degrees": {"Cp–Co–chd": [176]}, "centre's_charge_e": {"intrinsic": 0.85, "Bader": 0.66}, "dipole_moment_D": 0.43, "highest_filled_level_eV": -5.69, "orbital_gap_eV": 5.39, "zero_point_energy_kJ_per_mol": 552.2, "entropy_at_298_K_J_per_mol_K": 416, "strongest_harmonic_infrared_bands_[cm⁻¹,km/mol]": [[825, 35], [3009, 28], [3024, 120], [3086, 36], [3147, 40]], "atoms_Å": "Co 0.000 0.000 0.000; C -1.194 -1.406 0.914; C -1.645 -1.124 -0.411; C -0.598 -1.443 -1.303; C 0.502 -1.921 -0.528; C 0.119 -1.922 0.833; H -1.758 -1.243 1.819; H -2.607 -0.716 -0.678; H -0.615 -1.326 -2.375; H 1.463 -2.219 -0.917; H 0.741 -2.208 1.667; C -0.815 2.645 -0.814; C 0.360 2.284 -1.726; C 1.178 1.182 -1.102; C 1.513 1.203 0.278; C 0.425 1.540 1.124; C -0.786 1.788 0.427; H -0.788 3.706 -0.537; H -1.764 2.490 -1.332; H 0.000 1.953 -2.702; H 0.994 3.159 -1.916; H 1.895 0.703 -1.763; H 2.450 0.834 0.675; H 0.489 1.439 2.201; H -1.691 1.809 1.028"}}, {"species": "H2", "name": "hydrogen", "formula": "H2", "smiles": "[H][H]", "spin": "singlet"}, {"species": "CoH(chd)", "name": "(1,3-cyclohexadiene)hydridocobalt", "formula": "C6H9Co", "spin": "triplet", "⟨S²⟩_in_ωB97M-V": 2.092, "spins_tried": ["singlet", "triplet"], "electronic_energies_of_other_low_spins_over_this_one_kJ_per_mol": {"broken-symmetry singlet (a mixture of spins, with ⟨S²⟩ = 0.82 in ωB97M-V)": {"ωB97M-V": 61.6, "PBE0-D3(BJ)": 59.1, "r²SCAN-D4": 48.1, "ωB97M(2)": 18.6}}, "starts_relaxed": {"by the learned potential": 82, "by DFT, until clearly higher": 4}, "in_PBE0-D3(BJ)": {"bonds_to_the_centre": [{"ligand": "H", "count": 1, "distances_Å": {"Co–H": 1.555}, "bond_order": 0.68, "relaxed_force_constant_N_per_m": 193, "ligand's_intrinsic_charge_e": -0.42}, {"ligand": "chd", "count": 1, "binds": "by 4 of its 4 possible donor atoms", "distances_Å": {"Co–C": [2.092, 2.092, 2.127, 2.128]}, "sum_of_those_bonds'_orders": 1.15, "ligand's_intrinsic_charge_e": -0.41}], "angles_degrees": {"H–Co–chd": [152]}, "centre's_charge_e": {"intrinsic": 0.82, "Bader": 0.7}, "centre's_intrinsic_spin_population": 2.18, "dipole_moment_D": 2.69, "highest_filled_level_eV": -5.87, "orbital_gap_eV": 4.2, "zero_point_energy_kJ_per_mol": 341.3, "entropy_at_298_K_J_per_mol_K": 358, "strongest_harmonic_infrared_bands_[cm⁻¹,km/mol]": [[366, 35], [464, 112], [761, 43], [1832, 234], [3036, 56]], "atoms_Å": "Co 0.000 0.000 0.000; H -0.573 -1.386 -0.411; C 1.652 0.644 -2.078; C 2.539 -0.038 -1.009; C 2.078 0.205 0.409; C 1.396 1.364 0.751; C 0.577 1.997 -0.238; C 0.496 1.425 -1.500; H 2.262 1.337 -2.668; H 1.269 -0.096 -2.783; H 2.593 -1.113 -1.190; H 3.565 0.336 -1.096; H 2.577 -0.358 1.188; H 1.319 1.673 1.787; H -0.113 2.778 0.059; H -0.234 1.810 -2.202"}}, {"species": "CpH", "name": "cyclopentadiene", "formula": "C5H6", "smiles": "C1=CCC=C1", "spin": "singlet"}], "notes_on_the_results": {"doubts": ["ωB97M-V's reaction energy is 88 kJ/mol below CCSD(T)'s 268 (both electronic), so the main value is unsure.", "The reaction energy by ωB97M(2) lies 158 kJ/mol outside the range of ωB97M-V, PBE0-D3(BJ) and r²SCAN-D4. Either side may be wrong, as where one determinant describes a species badly.", "CCSD(T) is unsure for CoCp(chd), whose T1 diagnostic is 0.042.", "CCSD(T) is unsure for the saddle, whose T1 diagnostic is 0.042."]}, "run_times": ["search over shapes, conformers and spins, with the learned potential OrbMol-v2, 4 runs (2 to 25 atoms): 10 to 237 s each on 4 vCPUs (AMD EPYC, Intel Xeon).", "PBE0-D3(BJ) relaxations and vibrations, in the DFT code (25 atoms): 305 s on 16 vCPUs (AMD EPYC).", "single points in four functionals, with PBE0's charges and bond orders, in the DFT code, 2 runs (25 to 27 atoms): 470 to 519 s each on 16 vCPUs (AMD EPYC).", "PBE0-D3(BJ) relaxations and vibrations, in the DFT code, 2 runs (2 to 11 atoms): 3 to 23 s each on 4 vCPUs (AMD EPYC).", "single points in four functionals, with PBE0's charges and bond orders, in the DFT code, 2 runs (2 to 11 atoms): 10 to 40 s each on 4 vCPUs (AMD EPYC).", "PBE0-D3(BJ) relaxations and vibrations, in the DFT code (16 atoms): 716 s on 8 vCPUs (AMD EPYC).", "single points in four functionals, with PBE0's charges and bond orders, in the DFT code, 2 runs (16 atoms): 278 to 411 s each on 8 vCPUs (AMD EPYC).", "CCSD(T) in a triple-zeta basis, and MP2 in a quadruple-zeta one, in the DFT code (25 atoms): 48 s on one H200.", "CCSD(T) in a triple-zeta basis, and MP2 in a quadruple-zeta one, in the DFT code (2 atoms): 3 s on 4 vCPUs (AMD EPYC).", "CCSD(T) in a triple-zeta basis, and MP2 in a quadruple-zeta one, in the DFT code, in which at least one calculation stopped for want of memory (16 atoms): 269 s on 16 vCPUs (AMD EPYC).", "CCSD(T) in a triple-zeta basis, and MP2 in a quadruple-zeta one, in the DFT code (16 atoms): 909 s on 32 vCPUs (AMD EPYC).", "CCSD(T) in a triple-zeta basis, and MP2 in a quadruple-zeta one, in the DFT code (11 atoms): 24 s on 8 vCPUs (AMD EPYC).", "search for the saddle point, with the learned potential OrbMol-v2 (27 atoms): 586 s on 4 vCPUs (AMD EPYC).", "PBE0-D3(BJ) saddle search and vibrations, in the DFT code (27 atoms): 510 s on 16 vCPUs (AMD EPYC).", "CCSD(T) in a triple-zeta basis, and MP2 in a quadruple-zeta one, in the DFT code (27 atoms): 90 s on one H100."]}